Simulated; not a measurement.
{"formula": "Ca5Au4Ge", "space_group": "P4/mmm", "property": "relaxed structure and formation energy", "method": {"name": "r²SCAN", "program": "dft", "known_error": "On alloys and other crystals with few anions or none in our tests, it missed measured formation enthalpies by 0.05 eV per atom and volumes by 1.5% on average. Its competing phases and elements may have used any of our builds. Put on one zero, their energies agreed within 0.13 meV per atom in nine of ten, but about one magnetic run in fifty ended in another state."}, "notes": ["A learned potential took the relaxation's first steps, and DFT finished it. No distortion of lower symmetry was looked for, except any that an order of spins or orbitals brings, so the crystal may be unstable against one.", "The values with spin–orbit coupling rest on a further run, with no atom moved. All the others leave it out.", "The hull is built from a list of measured and predicted phases of these elements, in the same method. Most of those were relaxed by a learned potential and then loosely by DFT, which in a few left the potential's cell as it was.", "In our tests the cohesive energies of 22 transition metals missed by 0.4 eV per atom on average, and a compound carries its elements' errors in proportion.", "The states at the Fermi level are averaged over about 0.1 eV.", "A label such as Ca1 counts that element's sites, in the structure's order.", "The formation energy is relative to fcc Ca, fcc Au and diamond Ge.", "Our list of phases has no other structure of this formula, so none was compared."], "values": {"formation_energy_eV_per_atom": -0.775, "energy_above_hull_meV_per_atom": 58, "cohesive_energy_eV_per_atom": 3.57, "band_gap_eV": 0.0, "states_at_fermi_level_per_eV_per_atom": 0.56, "unenhanced_sommerfeld_coefficient_mJ_per_K2_per_mol_of_atoms": 1.32, "density_g_per_cm3": 7.49, "volume_Å3_per_atom": 23.51, "magnetic_order": "none", "formation_energy_with_spin_orbit_eV_per_atom": -0.776, "band_gap_with_spin_orbit_eV": 0.0, "states_at_fermi_level_with_spin_orbit_per_eV_per_atom": 0.57, "dimensions_of_bonding": 3, "is_polar": false, "nearest_neighbours_Å": {"Ca–Au": 3.11, "Ca–Ge": 3.14}, "neighbours": {"Ca1": "8 Au at 3.11 Å and 6 Ca (4 at 3.59 and 2 at 3.63 Å)", "Ca2": "8 Au (4 at 3.11 and 4 at 3.13 Å) and 6 Ca (4 at 3.59, 1 at 3.63 and 1 at 3.65 Å)", "Ca3": "4 Ge at 3.14 Å, 4 Au at 3.14 Å and 6 Ca (4 at 3.59, 1 at 3.65 and 1 at 3.68 Å)", "Au1": "8 Ca (4 at 3.11 and 4 at 3.13 Å) and 6 Au (5 at 3.59 and 1 at 3.63 Å)", "Au2": "8 Ca (4 at 3.11 and 4 at 3.14 Å) and 5 Au (4 at 3.59 and 1 at 3.63 Å)", "Ge": "8 Ca at 3.14 Å"}, "shortest_distances_of_other_pairs_Å": {"Ge–Ge": 3.59, "Au–Ge": 3.7}, "lowest_mixture_of_other_formulas": [{"formula": "CaAu", "space_group": "P2_1/m", "share_of_atoms": 0.8, "formation_energy_eV_per_atom": -0.853, "structure_is_by_analogy": true}, {"formula": "CaGe", "space_group": "Cmcm", "share_of_atoms": 0.2, "formation_energy_eV_per_atom": -0.757, "structure_is_from": "the Materials Project"}], "energy_above_that_mixture_meV_per_atom": 58}, "structure": {"cell": {"a": 3.589, "c": 18.248}, "sites": [["Ca", "1a", 0, 0, 0], ["Ca", "2g", 0, 0, 0.199], ["Ca", "2g", 0, 0, 0.3991], ["Au", "2h", 0.5, 0.5, 0.0983], ["Au", "2h", 0.5, 0.5, 0.2974], ["Ge", "1d", 0.5, 0.5, 0.5]], "relaxed_in": "r²SCAN", "before_relaxation": {"source": "a guess, made by putting other elements into a known structure and scaling its cell", "space_group": "P4/mmm", "cell": {"a": 3.638, "c": 18.076}, "sites": [["Ca", "1a", 0, 0, 0], ["Ca", "2g", 0, 0, 0.196], ["Ca", "2g", 0, 0, 0.3917], ["Au", "2h", 0.5, 0.5, 0.0983], ["Au", "2h", 0.5, 0.5, 0.2949], ["Ge", "1d", 0.5, 0.5, 0.5]]}}, "notes_on_the_results": {"notes": ["No lower state came from starting with parallel or opposed spins."]}, "run_times": {"relaxation_and_ground_state": ["The learned potential PET-MAD, first guess at the structure, which DFT may not use (10 atoms): 15 s on 4 vCPUs (AMD EPYC).", "r²SCAN single point, 9 runs (10 atoms): from 8 s (128 k-points, light settings) to 20 s (392 k-points) on 4 vCPUs (AMD EPYC), summing to 2.0 min.", "r²SCAN single point, 4 runs (20 atoms, spin-polarised, light settings): from 12 s (81 k-points) to 17 s (98 k-points) on 16 vCPUs (AMD EPYC), summing to 58 s.", "r²SCAN relaxation (10 atoms, 162 k-points, 4 steps): 11 s on 16 vCPUs (AMD EPYC).", "r²SCAN single point with band energies (10 atoms, 256 k-points, bands at 124 k-points): 27 s on 16 vCPUs (Intel Xeon).", "r²SCAN single point with density of states (10 atoms, 98 k-points, 784-point k-mesh for the density of states): 24 s on 4 vCPUs (AMD EPYC).", "r²SCAN+SOC single point with density of states (10 atoms, 98 k-points, 784-point k-mesh for the density of states): 37 s on 16 vCPUs (AMD EPYC).", "Together these used 46 vCPU-minutes."]}}